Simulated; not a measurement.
{"formula": "Rh2IrAl", "space_group": "I4/mmm", "property": "orbital make-up of the electronic states", "method": {"name": "r²SCAN, with Löwdin's projections of the states", "program": "our DFT code", "known_error": "In our tests on 61 crystals, our DFT code and VASP agreed within 0.05 eV on a centre and 1 point on a share nine times in ten, but another choice of orbitals often changes a share by 10 to 60% of itself, and typically moves a centre by 0.1 eV, or by 0.3 for an early metal's d and 0.7 for a metal's p."}, "notes": ["Our DFT code projects the states on free atoms' orbitals, made orthogonal by Löwdin's method, and our own script averages over energy, so counts and shares are approximate.", "A shell's centre is the mean energy of the middle 80% of its filled states, over all its element's atoms, and its marks are the means around their 10% and 90% points. Its count includes its share of the bonds, so a formally empty shell has one too.", "Energies are from the Fermi level, and states are counted down to −12 eV, or −17 for Al 3p. A shell may have gaps between its marks, so its centre is a mean and needn't be a level. Weight in a distant band can pull a mark far out, and the centre too.", "Densities of states are of both spins, and are converged to about 5%, except beside narrow peaks and in dips. Those at the Fermi level are averaged over about 0.1 eV, so beside a steep edge they take in its tail.", "The rest of the states lies in shells that aren't named, such as most elements' outer s, or in no orbital, as between the atoms. Most metals' empty p shells aren't projected on, so their neighbours' counts and shares take in part of that weight.", "These states are calculated without spin–orbit coupling, which would split Ir 5d."], "values": {"filled_shells": {"Rh 4d": {"electrons_per_atom": 8.3, "centre_eV": -3.21, "lower_mark_eV": -5.8, "upper_mark_eV": -1.0}, "Ir 5d": {"electrons_per_atom": 7.9, "centre_eV": -3.56, "lower_mark_eV": -5.9, "upper_mark_eV": -1.0}, "Al 3p": {"electrons_per_atom": 2.1, "centre_eV": -4.49, "lower_mark_eV": -7.1, "upper_mark_eV": -1.5}}, "states_at_the_fermi_level_per_eV_per_atom": 0.46, "mean_states_per_eV_per_atom_in_ranges_from_the_fermi_level": {"−1.5 to 0 eV": 0.93, "−0.3 to 0 eV": 0.36, "0 to 0.3 eV": 0.81, "0 to 1.5 eV": 0.7}, "shares_at_the_fermi_level_percent": {"Rh 4d": 48, "Ir 5d": 33, "Al 3p": 6, "the rest": 13}, "states_at_the_fermi_level_per_eV_per_atom_of_its_element": {"Rh 4d": 0.44, "Ir 5d": 0.61, "Al 3p": 0.11}}, "structure": {"cell": {"a": 3.82, "c": 7.543}, "sites": [["Rh", "4d", 0, 0.5, 0.25], ["Ir", "2a", 0, 0, 0], ["Al", "2b", 0, 0, 0.5]], "relaxed_in": "r²SCAN", "starting_structure": "a calculated one from the Alexandria database"}, "ground_state": {"method": "r²SCAN", "program": "our DFT code", "energy_above_hull_meV_per_atom": 90, "magnetic_order": "none"}, "notes_on_the_results": {"notes": ["Within 1.5 eV of the Fermi level the density of states, per eV and atom and averaged over about 0.1 eV, is highest (1.68) at −1.35 eV. It stays above half of that from −2.23 to −0.73 eV, which reaches beyond those 1.5 eV. Within 1.5 eV of the Fermi level it is lowest (0.27) at the upper end of that range."]}, "run_times": {"this_property": ["Our DFT code, r²SCAN single point with density of states (4 atoms, 10×10×10 k-mesh, 19×19×19 k-mesh for the density of states): 40 s on 4 vCPUs (Intel Xeon)."]}}